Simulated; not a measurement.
{"formula": "CoAmO3", "space_group": "C2/m", "property": "magnetic ordering temperature, exchange couplings and magnons", "method": {"name": "r²SCAN linear response, with a classical Monte Carlo", "program": "The DFT code and UppASD 6.0.2", "known_error": "Our tests had too few crystals with such spins to give its error."}, "notes": ["The spins are turned slightly, with all the electrons free to relax, and the energy is mapped on E = −Σ J e·e over pairs of unit vectors, so a positive J favours parallel spins.", "The response is on a k-mesh of 1,000 points, with 112 empty bands and a smearing of 0.1 eV.", "The response leaves out the U with which the crystal was relaxed.", "The Curie–Weiss temperature is much rougher than an ordering temperature, and can have the wrong sign where couplings compete.", "The remaining notes are on the crystal's structure and ground state.", "Nearly all the compounds of Am from which the hull is built are copies of like elements' compounds, so a missing competing phase is likelier than usual.", "A partly filled 5f shell has several states in r²SCAN, and a calculation can end in one that is up to 0.1 eV per atom above the lowest, with another gap and another ranking of the magnetic orders. In our tests against measurement, r²SCAN bound trivalent americium too weakly, by about 0.8 eV for each Am atom, and tetravalent by 0.4. So it can make americium divalent where it really isn't.", "The ground state's moments on americium are the spins alone, without the orbital moments that spin–orbit coupling brings. In trivalent americium, the usual kind, the orbital moment cancels the spin, so americium may really have no moment.", "r²SCAN puts the filled 5f levels of americium too high and the empty ones too low, so the real gap may be much wider than r²SCAN's, as it was by 1.5 to 2 eV in our tests of three dioxides.", "r²SCAN+U can choose the wrong magnetic order, or give one to a crystal that really has none."], "caution": "The crystal's structure or ground state is in some doubt; see the notes after the results.", "values": {"curie_temperature_K": null}, "structure": {"cell": {"a": 9.057, "b": 5.212, "c": 4.911, "beta": 103.61}, "sites": [["Co", "2a", 0, 0, 0], ["Co", "2c", 0, 0, 0.5], ["Am", "4i", 0.3265, 0, 0.2805], ["O", "4i", 0.1652, 0, 0.8276], ["O", "8j", 0.0851, 0.2401, 0.2954]], "relaxed_in": "r²SCAN+U (U = 2.3 eV on Co)", "starting_structure": "a guess, made by putting other elements into another crystal's structure, with its cell estimated from like compounds, by learned potentials and a fit to DFT's volumes"}, "ground_state": {"method": "r²SCAN+U", "program": "dft", "energy_above_hull_meV_per_atom": 252, "magnetic_order": "ferromagnetic"}, "notes_on_the_results": {"notes": ["Because of the f moments of Am, none of the figures below is given as a value.", "In this calculation it is a metal, although the ground state has a gap, so what follows are a metal's couplings and may be far from the insulator's. Its spins are Am 6.00 μB, with what they induce around them. Spin–orbit coupling is left out, and the functional describes the f moments of Am badly, so what follows may be far from the truth.", "The chief couplings in meV, each with the first atom's number of such neighbours: Am–Am +0.61 (1 at 3.37 Å), +0.09 (2 at 3.81 Å), +2.85 (2 at 3.84 Å), +0.73 (2 at 4.91 Å), +3.03 (4 at 5.22 Å), +1.11 (2 at 5.22 Å), +0.30 (4 at 6.40 Å), +1.10 (2 at 8.75 Å). They are chosen by strength, number and nearness, and the strongest left out is Am–Am +0.41 (1 at 6.75 Å).", "All of one atom's couplings add up to: Am +27.6 meV. The model fades them out between 7 and 14 Å, and each sum is of the faded ones, though the chief couplings are given whole.", "In the model this order is stable against every small turn, so no spiral, canting or other order lies lower.", "In a classical Monte Carlo (UppASD) it orders at 89 K, against 107 K in mean field. The Curie–Weiss temperature is +107 K.", "Magnons, by UppASD's linear spin-wave theory without anisotropy: their band is 15 meV wide, and the stiffness D of ħω = Dq² is 40 meV Å², the geometric mean of three principal values that run from 26 to 56. That is an exchange stiffness A of 1.7 pJ/m. The higher magnons would be broadened by the electrons' spin flips.", "The remaining notes are on the crystal's structure and ground state.", "One compound that might be among its lowest competing phases, Co₃Am₄O₁₀ (structure by analogy, space group P2_1/c, with 68 atoms in its primitive cell), went uncalculated, so the energy above the hull may be too low.", "Another structure of this formula, one built by analogy with a form of EuCoO₃, in space group P2_1/m, lies 138 meV per atom below the crystal."]}, "run_times": {"this_property": ["r²SCAN single point (10 atoms, 135 k-points, spin-polarised, light settings): 69 s on 4 vCPUs (Intel Xeon).", "r²SCAN single point with exchange couplings (10 atoms, 10×10×10 k-mesh, spin-polarised): 91 min on 16 vCPUs (Intel Xeon).", "UppASD, classical Heisenberg Monte Carlo temperature scan with the model's ground state and spin waves (2 spins and 204 couplings per cell, supercells of some thousands of spins): 18 s on 16 vCPUs (AMD EPYC).", "Together these used 24 vCPU-hours."]}}